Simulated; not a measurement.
{"formula": "Li2SO4·H2O", "space_group": "P2_1", "property": "relaxed structure and ground state", "method": {"name": "r²SCAN+D4", "program": "dft", "in_general": "The crystal is relaxed with density functional theory in a plane-wave PAW code, using r²SCAN+D4, with spin. That is r²SCAN, a meta-GGA functional, with the D4 correction for dispersion forces. DFT starts from a learned potential's guess (PET-MAD or PET-OMat) where that lies near the starting structure, and from the starting structure too where the guess goes far. A few collinear magnetic orders are tried wherever a moment survives, and the relaxation keeps the starting symmetry unless such an order lowers it. All this is at 0 K, for perfectly ordered crystals, without zero-point energy, spin–orbit coupling or a Hubbard U. D4 adds an attraction between pairs of atoms, whose strength goes by their elements, their numbers of neighbours and their estimated charges, and a term for triples. For many elements the pairs' strength can change abruptly with the number of neighbours, which put steps of up to 40 meV per atom in the energies of their measured crystals as we scaled the cells. Such steps turned up with Be, Na, Mg, K, Ca, Cr, Mn, Fe, Co, Ni, Rb, Sr, Tc, Ru, Pd, In, Sn, Cs, Ba, Eu, Re, Os, Tl and Pb, though seldom with some of them. Smaller ones, of up to about 7 meV per atom, also turned up with some of the other elements, most often Mo and W."}, "structure": {"cell": {"a": 5.421, "b": 4.781, "c": 8.082, "beta": 107.01}, "sites": [["Li", "2a", 0.0582, 0, 0.3953], ["Li", "2a", 0.1961, 0.5079, 0.0081], ["H", "2a", 0.474, 0.9111, 0.3138], ["H", "2a", 0.4963, 0.651, 0.5464], ["S", "2a", 0.2114, 0.0093, 0.7925], ["O", "2a", 0.0596, 0.1203, 0.6217], ["O", "2a", 0.1081, 0.1278, 0.9283], ["O", "2a", 0.183, 0.7007, 0.7908], ["O", "2a", 0.4143, 0.9775, 0.409], ["O", "2a", 0.4835, 0.0889, 0.8258]], "relaxed_in": "r²SCAN+D4", "starting_structure": "a measured one from the Crystallography Open Database", "before_relaxation": {"space_group": "P2_1", "cell": {"a": 5.454, "b": 4.857, "c": 8.173, "beta": 107.37}, "sites": [["Li", "2a", 0.0609, 0, 0.3943], ["Li", "2a", 0.1967, 0.5103, 0.0062], ["H", "2a", 0.4673, 0.9042, 0.3082], ["H", "2a", 0.4955, 0.643, 0.5634], ["S", "2a", 0.2076, 0.0134, 0.7922], ["O", "2a", 0.0662, 0.1273, 0.6217], ["O", "2a", 0.1003, 0.1364, 0.9217], ["O", "2a", 0.169, 0.7148, 0.7896], ["O", "2a", 0.4127, 0.9854, 0.397], ["O", "2a", 0.478, 0.0844, 0.8297]]}}, "values": {"volume_Å3_per_atom": 10.02, "density_g_per_cm3": 2.12, "formation_energy_eV_per_atom": -1.773, "band_gap_eV": 6.57, "least_direct_gap_eV": 6.57, "magnetic_order": "none"}, "measured": ["Measured at an unlisted temperature: a = 5.454 Å, b = 4.857 Å, c = 8.173 Å and β = 107.37° (Smith et al., The Journal of Chemical Physics, 1968; COD 1008190). The relaxed volume is 3.1% smaller. In the measured cell, the relaxed fractional coordinates put every atom but H within 0.10 Å of its measured place, and every H within 0.16 Å. A measured place of H is often rough, above all where it was found with X-rays, which hardly see H and put it too near the atom that it is bonded to."], "notes_on_the_results": {"notes": ["Relaxed Li₂SO₄·H₂O: space group P2_1, 20 atoms in the primitive cell, 10.02 Å³ per atom, 2.12 g/cm³", "Neighbours: Li1 and Li2 have 4 O at 1.90 to 1.97 Å [LiO₄ tetrahedron, angles 102 to 121°]. H1 and H2 have 1 O at 0.97 to 0.98 Å, and face 1 O at 1.89 to 1.96 Å (O–H···O 147 to 158°). S has 4 O (1 at 1.47 and 3 at 1.48 Å). O1, O2 and O3 have 1 S at 1.48 Å and 2 Li at 1.92 to 1.97 Å. O4 has 2 H at 0.97 and 0.98 Å (109° apart) and 1 Li at 1.90 Å. O5 has 1 S at 1.47 Å and 1 Li at 1.90 Å. The shortest Li–Li distance is 3.10 Å.", "Formation energy: −1.773 eV per atom, from bcc Li (space group Im-3m), H₂ molecules, orthorhombic S₈ (space group Fddd) and O₂ molecules.", "Magnetism: no moments survive from a start with parallel spins.", "Band gap (r²SCAN+D4): 6.57 eV, direct, at Γ. The valence bands are as high at a point near k = (0, 0.3, 0), to within 0.01 eV. Here k is in the reciprocal axes of the conventional cell."]}, "run_times": {"this_calculation": ["r²SCAN+D4 single point (20 atoms, 48 k-points, spin-polarised): 63 s on 4 vCPUs (AMD EPYC).", "r²SCAN+D4 single point (20 atoms, 192 k-points): 8 s on 16 vCPUs (Intel Xeon).", "r²SCAN+D4 relaxation (20 atoms, 48 k-points, 11 steps): 19 s on 16 vCPUs (AMD EPYC).", "r²SCAN+D4 single point with band energies (20 atoms, 48 k-points, bands at 121 k-points): 9 s on 16 vCPUs (AMD EPYC).", "r²SCAN+D4 single point with band energies, 2 runs (20 atoms, 48 k-points): 9 s (bands at 8 k-points) and 12 s (bands at 28 k-points) on 4 vCPUs (AMD EPYC).", "Together these used 15 vCPU-minutes."]}}